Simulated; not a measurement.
{"formula": "V2Ni9Sn", "space_group": "P4/mmm", "property": "plasma frequency and Fermi velocity", "method": {"name": "r²SCAN", "program": "The DFT code and BoltzTraP2 26.3.1", "known_error": "In our tests on 28 metals, its plasma frequencies missed the measured ones by 13% in the median and were mostly too high, most of all in the magnets Fe and FeSn, at 1.7 and 2.6 times the measured."}, "notes": ["BoltzTraP2 interpolated the bands from 355 irreducible k-points. The sums over the Fermi surface are at 300 K, without spin–orbit coupling. The plasma frequency is Drude's, unscreened. All electrons are taken to have one mean free path λ, which isn't calculated. Correlations that make electrons heavier are left out.", "These are the figures of the magnetic order that is given, and can change much with that order.", "The remaining notes are on the crystal's structure and ground state.", "r²SCAN can give a metal moments that are too large, or that the real one lacks, and can choose the wrong order."], "caution": "The crystal's structure or ground state is in some doubt; see the notes after the results.", "values": {"plasma_frequency_eV": 2.25, "rms_fermi_velocity_1e5_m_per_s": 1.79, "resistivity_times_mean_free_path_1e-16_ohm_m2": 20.8, "lowest_plasma_frequency_eV": 1.56, "highest_plasma_frequency_eV": 2.52, "resistivity_times_mean_free_path_along_best_axis_1e-16_ohm_m2": 16.3, "resistivity_times_mean_free_path_along_worst_axis_1e-16_ohm_m2": 46.9, "spin_polarisation_of_current_percent": 14}, "structure": {"cell": {"a": 3.58, "c": 10.734}, "sites": [["V", "2g", 0, 0, 0.3362], ["Ni", "1c", 0.5, 0.5, 0], ["Ni", "2e", 0, 0.5, 0.5], ["Ni", "2h", 0.5, 0.5, 0.3404], ["Ni", "4i", 0, 0.5, 0.1819], ["Sn", "1a", 0, 0, 0]], "relaxed_in": "r²SCAN", "starting_structure": "a calculated one from the Alexandria database"}, "ground_state": {"method": "r²SCAN", "program": "dft", "energy_above_hull_meV_per_atom": 34, "magnetic_order": "ferromagnetic", "kind_of_order_is_decided_in_this_method": false}, "notes_on_the_results": {"notes": ["The plasma frequency is 2.52 eV in the ab plane and 1.56 along c, with a root mean square of 2.25.", "The resistivity times λ is 16.3 × 10⁻¹⁶ Ω m² in the ab plane and 46.9 along c, with a harmonic mean of 20.8.", "The mean plasma frequency is 1.69 eV for the majority spin and 1.48 eV for the minority spin, which add in squares. In these sums the two spins have 0.58 and 0.11 states per eV and atom, with root-mean-square velocities of 1.47 and 2.99 × 10⁵ m/s. With one relaxation time, the current's spin polarisation is 14%, in favour of the majority spin.", "The remaining notes are on the crystal's structure and ground state.", "The magnetic order is undecided, since the lowest states are too close to rank with confidence."]}, "run_times": {"this_property": ["r²SCAN single point with band energies, 5 runs (12 atoms, 800 k-points, spin-polarised): from 32 s (bands at 60 k-points) to 65 s (bands at 320 k-points) on 16 vCPUs, summing to 3.7 min.", "BoltzTraP2, band interpolation and Boltzmann transport, 3 runs (12 atoms): from 7 s (23 bands, 60 irreducible k-points) to 8 s (24 bands, 355 irreducible k-points) on 4 vCPUs (AMD EPYC), summing to 23 s.", "Together these used 61 vCPU-minutes."]}}